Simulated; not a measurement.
{"formula": "In3Ga2", "space_group": "P4/mbm", "property": "relaxed structure and formation energy", "method": {"name": "r²SCAN", "program": "dft", "known_error": "On alloys and other crystals with few anions or none in our tests, it missed measured formation enthalpies by 0.05 eV per atom and volumes by 1.5% on average. Its competing phases and elements may have used any of our builds. Put on one zero, their energies agreed within 0.13 meV per atom in nine of ten, but about one magnetic run in fifty ended in another state."}, "notes": ["A learned potential took the relaxation's first steps, and DFT finished it. No distortion of lower symmetry was looked for, except any that an order of spins or orbitals brings, so the crystal may be unstable against one.", "The hull is built from a list of measured and predicted phases of these elements, in the same method. Most of those were relaxed by a learned potential and then loosely by DFT, which in a few left the potential's cell as it was.", "The states at the Fermi level are averaged over about 0.1 eV.", "A label such as In1 counts that element's sites, in the structure's order.", "The formation energy is relative to tetragonal In and α-Ga."], "values": {"formation_energy_eV_per_atom": 0.066, "energy_above_hull_meV_per_atom": 78, "cohesive_energy_eV_per_atom": 2.51, "band_gap_eV": 0.0, "states_at_fermi_level_per_eV_per_atom": 0.42, "unenhanced_sommerfeld_coefficient_mJ_per_K2_per_mol_of_atoms": 0.99, "density_g_per_cm3": 6.88, "volume_Å3_per_atom": 23.37, "magnetic_order": "none", "dimensions_of_bonding": 3, "is_polar": false, "nearest_neighbours_Å": {"Ga–Ga": 2.58, "In–Ga": 2.95}, "neighbours": {"In1": "4 Ga at 2.95 Å and 8 In at 3.45 Å [distorted cuboctahedron]", "In2": "6 Ga (2 at 2.95 and 4 at 3.13 Å) and 4 In at 3.45 Å", "Ga": "1 Ga at 2.58 Å and 8 In (4 at 2.95 and 4 at 3.13 Å)"}, "lowest_mixture_of_other_formulas": [{"formula": "In", "space_group": "Cmce", "share_of_atoms": 0.6, "formation_energy_eV_per_atom": -0.019, "lies_below_the_elements_reference": true, "structure_is_by_analogy": true}, {"formula": "Ga", "share_of_atoms": 0.4}], "energy_above_that_mixture_meV_per_atom": 78}, "structure": {"cell": {"a": 7.435, "c": 4.227}, "sites": [["In", "2a", 0, 0, 0], ["In", "4h", 0.1817, 0.6817, 0.5], ["Ga", "4g", 0.3772, 0.8772, 0]], "relaxed_in": "r²SCAN", "before_relaxation": {"source": "a calculated one from the Alexandria database", "space_group": "P4/mbm", "cell": {"a": 7.575, "c": 4.234}, "sites": [["In", "2a", 0, 0, 0], ["In", "4h", 0.1765, 0.6765, 0.5], ["Ga", "4g", 0.3742, 0.8742, 0]]}}, "notes_on_the_results": {"notes": ["Another structure of this formula, one from Alexandria in space group C2/c, lies 10 meV per atom below the crystal. That structure has a formation energy of 0.056 eV per atom and 23.4 Å³ per atom, and is listed with 10 atoms in its primitive cell. On its own mesh of k-points, that structure's gap is zero in r²SCAN.", "No moments survive from a start with parallel spins."]}, "run_times": {"relaxation_and_ground_state": ["The learned potential PET-MAD, first guess at the structure, which DFT may not use (10 atoms): 10 s on 4 vCPUs (AMD EPYC).", "r²SCAN single point, 4 runs (10 atoms): from 6 s (160 k-points, light settings) to 13 s (384 k-points) on 4 vCPUs (AMD EPYC), summing to 35 s.", "r²SCAN relaxation, 2 runs (10 atoms): 7 s (160 k-points, 5 steps) and 9 s (384 k-points, 4 steps) on 16 vCPUs (AMD EPYC).", "r²SCAN single point with band energies (10 atoms, 192 k-points, bands at 118 k-points): 16 s on 16 vCPUs (AMD EPYC).", "Together these used 12 vCPU-minutes."]}}